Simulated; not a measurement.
{"formula": "Cs3Ca2CdBr9", "space_group": "P-3m1", "property": "effective masses", "method": {"name": "r²SCAN+rVV10 without spin–orbit coupling or phonons, as the bare bands' conductivity masses, averaged over each edge's carriers at 300 K", "program": "The DFT code and BoltzTraP2 26.3.1", "known_error": "In our tests against HSE06 with spin–orbit coupling, r²SCAN's mean masses were 8% off for the electrons of 12 semiconductors and 13% off for the holes of nine, which were mostly too light."}, "notes": ["A carrier's mass is the harmonic mean over directions.", "The distance to the next band is the least at one k-point, among the states within 0.1 eV of the edge.", "Spin–orbit coupling splits a degenerate valence top, and can make the holes' density-of-states mass lighter.", "The remaining notes are on the crystal's structure and ground state.", "The gap of a halide in r²SCAN+rVV10 is typically 25 to 35% too narrow, by our tests."], "structure": {"cell": {"a": 7.921, "c": 9.703}, "sites": [["Cs", "1a", 0, 0, 0], ["Cs", "2d", "1/3", "2/3", 0.3347], ["Ca", "2d", "1/3", "2/3", 0.8295], ["Cd", "1b", 0, 0, 0.5], ["Br", "3e", 0.5, 0, 0], ["Br", "6i", 0.1636, 0.8364, 0.663]], "relaxed_in": "r²SCAN+rVV10", "starting_structure": "a calculated one from the Alexandria database"}, "values": {"electron_mass_mₑ": 0.55, "electron_masses_by_direction_mₑ": {"in the ab plane": 0.54, "along c": 0.59}, "electron_density_of_states_mass_mₑ": 0.51, "effective_density_of_conduction_states_at_300_K_per_cm3": 9.3e+18, "conduction_bottom_at": "Γ", "distance_to_the_next_conduction_band_eV": 1.45, "hole_mass_mₑ": 1.8, "hole_masses_by_direction_mₑ": {"in the ab plane": 1.8, "along c": 1.8}, "hole_density_of_states_mass_mₑ": 6.8, "effective_density_of_valence_states_at_300_K_per_cm3": 4.5e+20, "valence_top_at": "A", "distance_to_the_next_valence_band_eV": 0.0}, "ground_state": {"method": "r²SCAN+rVV10", "program": "dft", "energy_above_hull_meV_per_atom": 9, "magnetic_order": "none"}, "notes_on_the_results": {"notes": ["Three bands meet at the valence top, to within 5 meV."]}, "run_times": {"this_property": ["r²SCAN+rVV10 single point with band energies, 5 runs (15 atoms, 18 k-points): from 10 s (bands at 20 k-points) to 85 s (bands at 320 k-points) on 16 vCPUs (Intel Xeon), summing to 3.2 min.", "BoltzTraP2, band interpolation and Boltzmann transport (15 atoms, 10 bands, 265 irreducible k-points): 6 s on 4 vCPUs (AMD EPYC).", "Together these used 52 vCPU-minutes."]}}